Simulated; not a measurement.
{"formula": "BaNb4O11", "space_group": "P6_322", "property": "second-order optical susceptibility", "method": {"name": "the symmetry of the structure as r²SCAN relaxed it, within 0.03 Å", "program": "dft", "known_error": "It is exact for that structure, but the relaxation can lose a weak distortion, and can't find one that the starting structure's symmetry forbids."}, "notes": ["It is zero at low frequency, since the point group allows only d₁₄ = −d₂₅, which Kleinman's symmetry forbids there. At higher frequencies d₁₄ needn't be zero.", "The remaining notes are on the crystal's structure and ground state.", "In a wide-gap oxide of Ti, V, Nb, Ta, Mo or W, the gap in r²SCAN is typically 0 to 15% below the measured edge of absorption, by our tests."], "caution": "The crystal's structure or ground state is in some doubt; see the notes after the results.", "structure": {"cell": {"a": 6.335, "c": 12.458}, "sites": [["Ba", "2c", "1/3", "2/3", 0.25], ["Nb", "2d", "1/3", "2/3", 0.75], ["Nb", "6g", 0.6474, 0, 0], ["O", "4f", "1/3", "2/3", 0.0329], ["O", "6g", 0.2405, 0, 0], ["O", "12i", 0.0716, 0.437, 0.6519]], "relaxed_in": "r²SCAN", "starting_structure": "a calculated one from the Materials Project"}, "values": {"powder_d_pm_per_V": 0.0, "largest_d_with_pump_and_harmonic_polarised_alike_pm_per_V": 0.0}, "ground_state": {"method": "r²SCAN", "program": "dft", "energy_above_hull_meV_per_atom": 22, "magnetic_order": "none"}, "notes_on_the_results": {"notes": ["The remaining notes are on the crystal's structure and ground state.", "In a separate calculation of its elastic constants at 0 K, a strain lowered the structure's energy, so it came out mechanically unstable. These values are for it undistorted."]}}